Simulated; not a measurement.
{"series": "Core levels of the products of the adsorption of O on hydroxylated crystalline oxides", "what_changes": "the oxide", "about": "These values are gathered from the members' own records, and the series may have further members that aren't given here. A pair of members is compared in the methods that have both. The methods disagree on it if two put it in opposite orders, each by more than any stated margin, and it's otherwise too close to tell if one is within that margin. Signs are counted likewise. A percentage is null where the mean size is within the margin. Agreement between methods doesn't show that they're right.", "quantities": [{"quantity": "O 1s binding energy from the clean face's vacuum level, in eV", "methods_and_checks": ["Plane-wave PAW DFT in VASP 6.6.1, as the difference of total energies with and without a core hole, corrected on a surface for the hole's periodic images. Each functional takes the same structure, which r²SCAN+rVV10 in our DFT code relaxed, mostly from a learned potential's proposal. Each element's binding energies are tied to one measured line, so the functionals' agreement on their size shows little, and it's their changes between members that test them. The runs have a frozen core, and on our test molecules r²SCAN's 2p shifts of Al, Si, P and S were on average 6 to 7% larger than all-electron PySCF's, by up to 0.6 eV, and some metals' were off by as large a share or more. A small shift whose initial- and final-state parts nearly cancel can be off by a larger one. A member with unlike atoms of an element gives the sort that its note names. Unless the quantity names an element, that atom can be of another element from one member to the next, as the one that binds comes first. Outside metals each face has its own zero, its vacuum level, so a change of binding energy between faces includes that of their potentials, and spectra wouldn't show it as it stands. Members can differ in their site and coverage, and their own records have the known errors."], "members": [{"member": "hydroxylated MgO(111), with 13.1 bridging OH per nm²", "note": "1s of O, bonded to O and 3 Mg of the surface; its own record has a doubt. Its energy was slow to settle, probably as electrons drifted into a level that the hole pulls down, so every functional's value may include some or all of that transfer.", "r²SCAN": 534.9, "HSE06": 534.96, "PBEsol": 534.97}, {"member": "α-cristobalite SiO₂(101) with 4.9 single silanols per nm²", "note": "1s of O, bonded to O and Si of the surface; its own record has a doubt; its sort is unchecked against measurements. Its energy was slow to settle, probably as electrons drifted into a level that the hole pulls down, so every functional's value may include some or all of that transfer.", "r²SCAN": 539.23, "HSE06": 539.31, "PBEsol": 539.27}, {"member": "hydroxylated β-Ga₂O₃(010), with 5.8 terminal OH and 5.8 bridging OH per nm²", "note": "1s of O, bonded to O and Ga of the surface; its own record has a doubt; its sort is unchecked against measurements. Its energy was slow to settle, probably as electrons drifted into a level that the hole pulls down, so every functional's value may include some or all of that transfer.", "r²SCAN": 537.42, "HSE06": 537.52, "PBEsol": 537.44}], "agreement": {"margin": 0.1, "all methods": {"on_each_member's_sign": {"agree": 3, "disagree": 0}, "on_each_pair's_order": {"agree": 3, "disagree": 0}}, "HSE06 against r²SCAN": {"on_each_member's_sign": {"agree": 3, "disagree": 0}, "on_each_pair's_order": {"agree": 3, "disagree": 0}, "mean_difference": 0.08, "mean_absolute_difference_as_percent_of_the_mean_size": 0.0, "mean_absolute_difference_in_changes_between_members_as_percent_of_their_mean_size": 0.9}, "PBEsol against r²SCAN": {"on_each_member's_sign": {"agree": 3, "disagree": 0}, "on_each_pair's_order": {"agree": 3, "disagree": 0}, "mean_difference": 0.0433, "mean_absolute_difference_as_percent_of_the_mean_size": 0.0, "mean_absolute_difference_in_changes_between_members_as_percent_of_their_mean_size": 1.2}}}, {"quantity": "shift from the substrate's own line, of a surface atom that the species has changed, in eV", "methods_and_checks": ["Plane-wave PAW DFT in VASP 6.6.1, as the difference of total energies with and without a core hole, corrected on a surface for the hole's periodic images. Each functional takes the same structure, which r²SCAN+rVV10 in our DFT code relaxed, mostly from a learned potential's proposal. Each element's binding energies are tied to one measured line, so the functionals' agreement on their size shows little, and it's their changes between members that test them. The runs have a frozen core, and on our test molecules r²SCAN's 2p shifts of Al, Si, P and S were on average 6 to 7% larger than all-electron PySCF's, by up to 0.6 eV, and some metals' were off by as large a share or more. A small shift whose initial- and final-state parts nearly cancel can be off by a larger one. A member with unlike atoms of an element gives the sort that its note names. Unless the quantity names an element, that atom can be of another element from one member to the next, as the one that binds comes first. Outside metals each face has its own zero, its vacuum level, so a change of binding energy between faces includes that of their potentials, and spectra wouldn't show it as it stands. Members can differ in their site and coverage, and their own records have the known errors."], "members": [{"member": "hydroxylated MgO(111), with 13.1 bridging OH per nm²", "note": "2p3/2 of surface Mg bonded to 5 O, and to O of the species", "r²SCAN": 0.09, "HSE06": 0.12, "PBEsol": 0.09}, {"member": "α-cristobalite SiO₂(101) with 4.9 single silanols per nm²", "note": "2p3/2 of surface Si bonded to 3 O, and to O of the species; its sort is unchecked against measurements", "r²SCAN": 0.01, "HSE06": 0.03, "PBEsol": 0.02}, {"member": "hydroxylated β-Ga₂O₃(010), with 5.8 terminal OH and 5.8 bridging OH per nm²", "note": "2p3/2 of surface Ga bonded to 4 O, and to O of the species; its sort is unchecked against measurements", "r²SCAN": 0.09, "HSE06": 0.11, "PBEsol": 0.09}], "agreement": {"margin": 0.1, "all methods": {"on_each_member's_sign": {"agree": 0, "disagree": 0, "too_close_to_tell": 3}, "on_each_pair's_order": {"agree": 0, "disagree": 0, "too_close_to_tell": 3}}, "HSE06 against r²SCAN": {"on_each_member's_sign": {"agree": 0, "disagree": 0, "too_close_to_tell": 3}, "on_each_pair's_order": {"agree": 0, "disagree": 0, "too_close_to_tell": 3}, "mean_difference": 0.0233, "mean_absolute_difference_as_percent_of_the_mean_size": null, "mean_absolute_difference_in_changes_between_members_as_percent_of_their_mean_size": null}, "PBEsol against r²SCAN": {"on_each_member's_sign": {"agree": 0, "disagree": 0, "too_close_to_tell": 3}, "on_each_pair's_order": {"agree": 0, "disagree": 0, "too_close_to_tell": 3}, "mean_difference": 0.00333, "mean_absolute_difference_as_percent_of_the_mean_size": null, "mean_absolute_difference_in_changes_between_members_as_percent_of_their_mean_size": null}}}]}